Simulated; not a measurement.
{"formula": "Ba8Pd2As", "space_group": "P-1", "property": "Bader charges", "method": {"name": "r²SCAN+rVV10, with Bader's analysis of the density", "program": "our DFT code", "known_error": "In our tests on over 100 crystals, our DFT code's and VASP's mean charges of an element differed by 0.01 e in the median, and by about 0.3 e at most, in perchlorates, where our DFT code's match a calculation with all the electrons."}, "notes": ["Sites are numbered by element in the order of the structure's list, and are given only where an element's atoms differ by 0.05 e or more.", "A Bader charge is not an oxidation state: in a salt it's usually smaller, and in an alloy it also counts how the atoms share the space.", "Our own script averages the atoms' charges, and gives any maximum of the density on a bond between two like atoms of a non-metal or metalloid to those atoms.", "The remaining notes are on the crystal's structure and ground state.", "r²SCAN+rVV10 can give a metal moments that are too large, or that the real one lacks, and can choose the wrong order."], "caution": "Some of these results are doubtful; see the notes after them.", "values": {"mean_charges_e": null}, "structure": {"cell": {"a": 7.905, "b": 8.128, "c": 8.89, "alpha": 96.23, "beta": 116.06, "gamma": 104.73}, "sites": [["Ba", "2i", 0.0272, 0.7611, 0.6866], ["Ba", "2i", 0.2066, 0.2476, 0.8063], ["Ba", "2i", 0.2807, 0.7596, 0.1926], ["Ba", "2i", 0.4621, 0.2432, 0.316], ["Pd", "2i", 0.2595, 0.001, 0.5184], ["As", "1a", 0, 0, 0]], "relaxed_in": "r²SCAN+rVV10", "starting_structure": "a calculated one from the Alexandria database"}, "ground_state": {"method": "r²SCAN+rVV10", "program": "our DFT code", "energy_above_hull_meV_per_atom": 56, "magnetic_order": "ferromagnetic"}, "notes_on_the_results": {"notes": ["A run for this analysis departs from the ground state's: a moment differs by 1.24 μB. So one of the two isn't converged, or they are in different states. For that reason its figures, which follow, don't count as the crystal's values.", "Bader charges, in e, as each element's mean: Ba +0.67, Pd −1.73 and As −1.94.", "Where an element's atoms differ, their charges by site are: Ba1 +0.67, Ba2 +0.70, Ba3 +0.61 to +0.66 and Ba4 +0.69.", "The atoms' regions have mean volumes, in Å³, of: Ba 44.2, Pd 41.7 and As 43.2.", "The remaining notes are on the crystal's structure and ground state.", "A distortion to a lower symmetry shifts atoms by up to 0.02 Å, which is averaged out in the structure that is given."]}, "run_times": {"this_property": ["Our DFT code, r²SCAN+rVV10 single point with Bader charges (11 atoms, 210 k-points, spin-polarised): 26 min on 32 vCPUs (Intel Xeon)."]}}